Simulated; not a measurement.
{"formula": "La2RuP", "space_group": "Amm2", "property": "plasma frequency and Fermi velocity", "method": {"name": "r²SCAN", "program": "The DFT code and BoltzTraP2 26.3.1", "known_error": "In our tests on 28 metals, its plasma frequencies missed the measured ones by 13% in the median and were mostly too high, most of all in the magnets Fe and FeSn, at 1.7 and 2.6 times the measured."}, "notes": ["BoltzTraP2 interpolated the bands from 347 irreducible k-points. The sums over the Fermi surface are at 300 K, without spin–orbit coupling. The plasma frequency is Drude's, unscreened. All electrons are taken to have one mean free path λ, which isn't calculated. Correlations that make electrons heavier are left out."], "structure": {"cell": {"a": 4.186, "b": 4.235, "c": 10.844}, "sites": [["La", "2a", 0, 0, 0], ["La", "2b", 0.5, 0, 0.2736], ["Ru", "2a", 0, 0, 0.7022], ["P", "2b", 0.5, 0, 0.5718]], "relaxed_in": "r²SCAN", "starting_structure": "a calculated one from the Alexandria database"}, "values": {"plasma_frequency_eV": 2.88, "rms_fermi_velocity_1e5_m_per_s": 3.24, "resistivity_times_mean_free_path_1e-16_ohm_m2": 20.5, "lowest_plasma_frequency_eV": 1.79, "highest_plasma_frequency_eV": 3.79, "resistivity_times_mean_free_path_along_best_axis_1e-16_ohm_m2": 12.8, "resistivity_times_mean_free_path_along_worst_axis_1e-16_ohm_m2": 44.8}, "ground_state": {"method": "r²SCAN", "program": "dft", "energy_above_hull_meV_per_atom": 118, "magnetic_order": "none"}, "notes_on_the_results": {"notes": ["The plasma frequency is 3.79 eV along b, 2.70 along a and 1.79 along c, with a root mean square of 2.88. On their own k-mesh, these sums have 0.73 states per eV and atom at the Fermi level.", "The resistivity times λ is 12.8 × 10⁻¹⁶ Ω m² along b, 22.0 along a and 44.8 along c, with a harmonic mean of 20.5."]}, "run_times": {"this_property": ["r²SCAN single point with band energies, 3 runs (4 atoms, 480 k-points): from 16 s (bands at 150 k-points) to 25 s (bands at 320 k-points) on 4 vCPUs (AMD EPYC), summing to 60 s.", "BoltzTraP2, band interpolation and Boltzmann transport, 2 runs (4 atoms, 3 bands): 2 s (150 irreducible k-points) and 3 s (347 irreducible k-points) on 4 vCPUs (Intel Xeon).", "Together these used 4.3 vCPU-minutes."]}}